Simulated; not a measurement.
{"formula": "TaV2B4", "space_group": "Immm", "property": "orbital make-up of the electronic states", "method": {"name": "r²SCAN, with Löwdin's projections of the states", "program": "our DFT code", "known_error": "In our tests on 61 crystals, our DFT code and VASP agreed within 0.05 eV on a centre and 1 point on a share nine times in ten, but another choice of orbitals often changes a share by 10 to 60% of itself, and typically moves a centre by 0.1 eV, or by 0.3 for an early metal's d and 0.7 for a metal's p."}, "notes": ["Our DFT code projects the states on free atoms' orbitals, made orthogonal by Löwdin's method, and our own script averages over energy, so counts and shares are approximate.", "A shell's centre is the mean energy of the middle 80% of its filled states, over all its element's atoms, and its marks are the means around their 10% and 90% points. Its count includes its share of the bonds, so a formally empty shell has one too.", "Energies are from the Fermi level, and states are counted down to −17 eV. A shell may have gaps between its marks, so its centre is a mean and needn't be a level. Weight in a distant band can pull a mark far out, and the centre too.", "Densities of states are of both spins, and are converged to about 5%, except beside narrow peaks and in dips. Those at the Fermi level are averaged over about 0.1 eV, so beside a steep edge they take in its tail.", "The rest of the states lies in shells that aren't named, such as most elements' outer s, or in no orbital, as between the atoms. Most metals' empty p shells aren't projected on, so their neighbours' counts and shares take in part of that weight.", "These states are calculated without spin–orbit coupling, which would split Ta 5d."], "structure": {"cell": {"a": 3.029, "b": 3.144, "c": 13.351}, "sites": [["Ta", "2a", 0, 0, 0], ["V", "4j", 0.5, 0, 0.1882], ["B", "4i", 0, 0, 0.4308], ["B", "4j", 0.5, 0, 0.3594]], "relaxed_in": "r²SCAN", "starting_structure": "a calculated one from the Alexandria database"}, "values": {"filled_shells": {"Ta 5d": {"electrons_per_atom": 3.9, "centre_eV": -4.85, "lower_mark_eV": -10.5, "upper_mark_eV": -1.4}, "V 3d": {"electrons_per_atom": 3.9, "centre_eV": -2.7, "lower_mark_eV": -6.0, "upper_mark_eV": -0.6}, "B 2p": {"electrons_per_atom": 2.6, "centre_eV": -5.5, "lower_mark_eV": -10.2, "upper_mark_eV": -2.8}}, "states_at_the_fermi_level_per_eV_per_atom": 0.37, "mean_states_per_eV_per_atom_in_ranges_from_the_fermi_level": {"−1.5 to 0 eV": 0.25, "−0.3 to 0 eV": 0.33, "0 to 0.3 eV": 0.43, "0 to 1.5 eV": 0.55}, "shares_at_the_fermi_level_percent": {"V 3d": 72, "Ta 5d": 16, "B 2p": 10, "the rest": 2}, "states_at_the_fermi_level_per_eV_per_atom_of_its_element": {"Ta 5d": 0.41, "V 3d": 0.94, "B 2p": 0.065}}, "ground_state": {"method": "r²SCAN", "program": "our DFT code", "energy_above_hull_meV_per_atom": 10, "magnetic_order": "none"}, "notes_on_the_results": {"notes": ["Within 1.5 eV of the Fermi level the density of states, per eV and atom and averaged over about 0.1 eV, is highest (0.99) at the upper end of that range. Within 1.5 eV of the Fermi level it is lowest (0.13) at −0.70 eV."]}, "run_times": {"this_property": ["Our DFT code, r²SCAN single point with density of states (7 atoms, 12×12×12 k-mesh, 22×22×22 k-mesh for the density of states): 20 s on 16 vCPUs (AMD EPYC)."]}}